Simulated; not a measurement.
{"material": "amorphous SiO₂/largely crystalline HfO₂ with an oxide layer of Th, at 10.9×10¹⁴ cations/cm²", "family": "thinner and thicker dipole layers between amorphous silica and largely crystalline hafnia", "design": {"dopant": "Th", "codopant": null, "share": 50, "cations": 12}, "added_cations_1e14_per_cm2": {"Th": 10.88}, "method": "Learned potentials made this structure. NEP89 quenched the two films, and PET-MAD relaxed them, and then, with every mass set to 25 u, melted the middle of the stack at 5000 K, held it at 3200 K for 4.5 ps, cooled it to 1400 K in 9 ps and then to 100 K, and relaxed it. r²SCAN at 500 eV (PAW, Γ point, dipole correction) then relaxed it for up to 12 steps, towards 0.12 eV/Å. Atoms tagged 0 stayed where the potentials put them, and those tagged 2 moved as one body. The undoped stacks' and crystalline oxides' values were calculated beforehand in the DFT code, with the same PAW files. A threshold shift is the vacuum step of a blank, which is the same stack with a layer of HfO₂, less this stack's. The blank's layer has as many cations as this one. What HSE06 adds to the blank is taken from a blank with eight. No cell was tested for whether bonds still join the silica to the hafnia.", "check_against_measurements": "At this dose the method failed its check. With La, Al and Y, mean shifts from the blank were 0.37 V off, where predicting no shift gives 0.29, though the three came out in the measured order. From the stack with no layer, which wasn't the check's zero, they were 0.20 V off. The measured values were interpolated or scaled from other doses, and the other elements and quantities are unchecked at this one. No measured shift was compared for Th.", "limits": "There is no silicon channel, gate metal or fixed charge, and the layer was put at the interface by hand. The potentials have no explicit long-range electrostatics. PET-MAD's energies favour large dipoles more than r²SCAN's do, so it probably exaggerates differences between layers. The slab's free faces can set its gap. The melt's height is fixed by an assumed volume for each oxide, which the added thickness mostly repeats.", "note": "This is one small glass. Its step scatters from glass to glass by 0.6 to 1.2 V, depending on the layer, so only the mean of many is a prediction. A state's shares are as the DFT code divides it among the atoms, and another division would give other shares.", "zero_of_the_shifts": "The blank only adds HfO₂ to HfO₂, which should shift nothing, yet its vacuum step lies 0.41 ± 0.05 V from that of the stack with no layer, for an unknown cause. So the zero of these shifts is unsure by about that much, and those from the blank were mostly more negative than the measured ones.", "threshold_shift_of_all_cells_V": {"mean": -0.515, "standard_error": 0.069, "cells": 127, "mean_from_the_stack_with_no_layer": -0.105}, "r2SCAN": {"vacuum_step_hafnia_less_silica_eV": -1.234, "slab_gap_eV": 3.371, "highest_filled_state_shares": {"O": 0.93, "Si": 0.01, "Hf": 0.0, "Th": 0.06}, "lowest_empty_state_shares": {"O": 0.47, "Si": 0.0, "Hf": 0.53, "Th": 0.0}, "threshold_shift_V": -0.704, "largest_force_left_eV_per_angstrom": 0.2, "dopants": {"Th": {"effective_coordination_number": 6.38, "oxygen_bond_angstrom": 2.383, "share_of_its_oxygens_on_Si": 0.31, "share_of_its_oxygens_on_Hf": 0.53}}, "Si_O_Si_bridges": 42, "oxygens_on_one_Si": 13, "O_O_bonds": 0}, "structure_from_the_learned_potentials": {"cell_angstrom": [10.5, 10.5, 31.0], "elements": "O O Si O O O O Si O O O Si O O O Si O Si Si O O O O O O O Si O Si Si O O O Si O O Si O Si O Si O O O O Si O O Si O Si O O O O Si O O Si O O Si Si O O Si Si O Si Si O O O Hf O Hf O Hf Hf Hf Hf Hf O O O O O Hf O O O O O O O Hf O Hf O Hf O Hf O O Hf O Hf O Hf O O O Hf O O O O Hf O O O O O Hf O Hf Hf O O O Hf O Hf O O O O Hf O Hf O O O O O Th O O Th Th O Th Th O O O O Th Th O O Th O O O O O O Th O O O O O Th O Th O Th O", "tags": "011101100111100111110100110110010101000001100110000011000111101100001101111222121222221211121211222122211122121111222122121211211211111122222121111111111111111111111111111111111111", "positions_angstrom": [[8.967, 6.445, 8.184], [0.239, 10.013, 12.94], [1.068, 3.367, 11.828], [4.974, 6.733, 9.804], [9.405, 0.626, 8.07], [8.596, 6.243, 12.466], [9.063, 4.911, 10.209], [9.169, 3.607, 6.315], [5.308, 5.463, 5.356], [5.286, 10.345, 11.272], [8.17, 8.726, 12.797], [7.636, 7.53, 11.926], [2.479, 7.982, 17.862], [7.286, 8.563, 7.948], [1.901, 3.538, 7.597], [9.96, 0.712, 12.176], [7.32, 0.18, 9.63], [2.009, 4.315, 8.995], [8.932, 10.472, 9.432], [3.052, 9.69, 9.962], [4.008, 9.13, 7.437], [3.582, 4.717, 9.163], [6.119, 5.39, 7.789], [0.86, 5.498, 8.857], [3.5, 9.048, 12.771], [6.135, 2.28, 10.539], [3.455, 10.267, 8.432], [7.724, 3.765, 12.131], [1.737, 8.861, 16.571], [6.698, 5.622, 6.237], [3.082, 10.198, 5.275], [9.819, 0.611, 10.584], [2.336, 0.606, 7.608], [5.854, 0.77, 10.043], [7.866, 4.524, 5.89], [0.622, 1.91, 12.381], [9.377, 0.523, 6.443], [7.292, 7.122, 5.881], [1.704, 3.716, 5.994], [3.676, 7.601, 5.141], [1.979, 0.696, 6.013], [5.161, 7.928, 17.14], [6.048, 7.135, 12.233], [3.804, 6.419, 7.321], [4.608, 0.813, 8.955], [2.531, 5.535, 13.096], [3.672, 6.272, 12.166], [8.884, 2.026, 5.991], [8.414, 7.812, 8.858], [9.402, 3.874, 7.9], [4.685, 5.792, 8.512], [0.396, 0.261, 5.866], [1.469, 3.422, 10.256], [5.586, 2.677, 13.125], [2.661, 4.949, 5.431], [9.754, 5.168, 8.805], [0.123, 4.007, 5.633], [10.296, 4.25, 12.322], [6.206, 3.304, 11.787], [5.503, 4.669, 11.293], [7.722, 7.449, 10.304], [7.172, 8.71, 6.314], [8.892, 4.782, 11.782], [2.996, 0.903, 12.141], [8.358, 9.813, 5.945], [4.127, 9.036, 5.82], [3.829, 6.07, 5.738], [2.122, 2.226, 5.438], [5.044, 6.198, 11.336], [3.648, 10.084, 11.491], [5.762, 9.239, 5.648], [9.475, 8.935, 9.273], [10.421, 7.218, 17.662], [9.208, 0.193, 21.619], [7.059, 0.391, 17.695], [3.846, 9.345, 24.324], [0.344, 5.464, 25.804], [2.093, 1.508, 25.427], [7.03, 6.955, 16.63], [7.341, 4.101, 24.334], [7.397, 8.114, 20.368], [2.094, 6.76, 25.432], [9.084, 5.511, 23.852], [7.346, 7.909, 25.859], [9.082, 0.26, 23.841], [0.344, 7.906, 25.855], [3.682, 5.336, 21.849], [0.344, 4.098, 24.329], [0.842, 9.853, 17.753], [1.068, 6.781, 21.721], [7.412, 9.474, 22.055], [5.597, 8.23, 24.043], [5.625, 9.231, 19.994], [2.093, 5.51, 23.849], [3.349, 3.837, 16.721], [4.294, 7.297, 18.867], [7.341, 2.656, 25.857], [7.343, 9.347, 24.324], [9.09, 2.984, 24.04], [8.964, 5.358, 21.688], [9.093, 8.23, 24.04], [0.343, 9.346, 24.326], [7.338, 0.214, 25.798], [2.375, 3.196, 19.897], [9.454, 5.59, 18.475], [0.251, 4.268, 22.117], [9.089, 1.51, 25.426], [5.592, 2.984, 24.043], [4.117, 3.349, 18.65], [5.595, 5.513, 23.851], [1.007, 5.646, 19.366], [2.312, 3.977, 12.656], [1.753, 4.774, 20.927], [7.935, 5.254, 17.212], [3.845, 0.211, 25.797], [2.095, 2.981, 24.038], [0.344, 2.654, 25.85], [2.158, 0.385, 21.753], [5.591, 0.261, 23.839], [3.844, 7.905, 25.855], [3.01, 9.759, 15.926], [2.094, 8.231, 24.04], [7.352, 6.671, 21.864], [5.595, 6.76, 25.437], [3.904, 1.271, 21.742], [5.801, 5.286, 21.489], [5.592, 1.507, 25.427], [0.398, 9.53, 22.208], [7.365, 4.186, 22.231], [0.336, 0.213, 25.797], [5.612, 0.341, 21.231], [5.331, 1.366, 19.47], [2.836, 7.232, 22.272], [3.196, 1.557, 17.95], [8.732, 4.289, 19.934], [0.329, 1.374, 21.041], [7.34, 5.464, 25.814], [9.092, 6.761, 25.436], [3.84, 2.653, 25.857], [3.844, 4.097, 24.331], [2.091, 0.258, 23.844], [9.44, 1.647, 17.907], [3.844, 5.463, 25.806], [3.56, 9.195, 22.28], [5.58, 3.884, 20.108], [4.926, 0.121, 17.323], [8.403, 7.946, 15.638], [2.067, 10.193, 19.934], [5.189, 3.704, 15.311], [4.341, 7.828, 14.574], [1.28, 6.519, 12.955], [1.949, 0.516, 14.081], [9.497, 2.993, 15.788], [5.784, 3.116, 17.499], [3.243, 5.447, 14.555], [3.016, 7.6, 20.36], [8.673, 0.631, 15.444], [9.003, 9.761, 17.163], [0.796, 8.174, 19.684], [9.148, 9.566, 19.943], [2.024, 7.498, 15.521], [1.797, 5.517, 16.754], [0.906, 1.992, 15.334], [3.714, 5.446, 18.591], [7.379, 2.959, 15.141], [0.061, 4.064, 17.587], [0.008, 5.427, 15.267], [5.813, 9.346, 15.007], [10.216, 7.48, 14.202], [8.56, 1.198, 12.756], [5.86, 6.621, 19.948], [5.806, 6.072, 15.248], [7.689, 7.948, 18.296], [9.234, 6.829, 20.225], [6.906, 0.697, 14.112], [0.47, 9.303, 15.485], [1.112, 1.516, 18.738], [7.511, 1.326, 21.04], [7.344, 2.46, 19.064], [5.006, 1.388, 15.462]]}, "structure_after_r2SCAN": {"cell_angstrom": [10.5, 10.5, 31.0], "elements": "O O Si O O O O Si O O O Si O O O Si O Si Si O O O O O O O Si O Si Si O O O Si O O Si O Si O Si O O O O Si O O Si O Si O O O O Si O O Si O O Si Si O O Si Si O Si Si O O O Hf O Hf O Hf Hf Hf Hf Hf O O O O O Hf O O O O O O O Hf O Hf O Hf O Hf O O Hf O Hf O Hf O O O Hf O O O O Hf O O O O O Hf O Hf Hf O O O Hf O Hf O O O O Hf O Hf O O O O O Th O O Th Th O Th Th O O O O Th Th O O Th O O O O O O Th O O O O O Th O Th O Th O", "tags": "011101100111100111110100110110010101000001100110000011000111101100001101111222121222221211121211222122211122121111222122121211211211111122222121111111111111111111111111111111111111", "positions_angstrom": [[8.967, 6.445, 8.184], [0.37, 10.011, 12.851], [1.089, 3.383, 11.856], [4.996, 6.792, 9.744], [9.405, 0.626, 8.07], [8.415, 6.011, 12.493], [9.115, 4.88, 10.217], [9.169, 3.607, 6.315], [5.308, 5.463, 5.356], [5.267, 10.341, 11.234], [8.585, 8.496, 12.595], [7.726, 7.395, 11.874], [2.668, 8.245, 17.748], [7.286, 8.563, 7.948], [1.901, 3.538, 7.597], [9.982, 0.655, 12.127], [7.343, 0.234, 9.657], [2.009, 4.32, 9.003], [8.949, 10.503, 9.452], [3.013, 9.701, 9.936], [4.008, 9.13, 7.437], [3.588, 4.724, 9.174], [6.119, 5.39, 7.789], [0.86, 5.498, 8.857], [3.455, 9.141, 12.715], [6.019, 2.323, 10.481], [3.455, 10.267, 8.432], [7.87, 3.457, 11.974], [1.904, 9.074, 16.452], [6.698, 5.622, 6.237], [3.082, 10.198, 5.275], [9.937, 0.654, 10.521], [2.336, 0.606, 7.608], [5.85, 0.779, 10.039], [7.866, 4.524, 5.89], [0.554, 1.945, 12.431], [9.377, 0.523, 6.443], [7.292, 7.122, 5.881], [1.704, 3.716, 5.994], [3.676, 7.601, 5.141], [1.979, 0.696, 6.013], [5.304, 8.139, 16.998], [6.088, 7.291, 12.195], [3.804, 6.419, 7.321], [4.608, 0.813, 8.955], [2.613, 5.599, 13.024], [3.762, 6.209, 12.028], [8.884, 2.026, 5.991], [8.414, 7.812, 8.858], [9.402, 3.874, 7.9], [4.685, 5.792, 8.512], [0.396, 0.261, 5.866], [1.47, 3.441, 10.282], [5.624, 2.878, 13.092], [2.661, 4.949, 5.431], [9.754, 5.168, 8.805], [0.123, 4.007, 5.633], [10.326, 4.271, 12.385], [6.267, 3.341, 11.698], [5.835, 4.825, 11.208], [7.725, 7.332, 10.259], [7.172, 8.71, 6.314], [8.899, 4.653, 11.768], [3.008, 1.016, 12.034], [8.358, 9.813, 5.945], [4.127, 9.036, 5.82], [3.829, 6.07, 5.738], [2.122, 2.226, 5.438], [5.16, 6.282, 11.272], [3.626, 10.154, 11.432], [5.762, 9.239, 5.648], [9.442, 8.945, 9.321], [10.615, 7.602, 17.492], [9.496, 0.617, 21.418], [7.216, 0.801, 17.074], [4.12, 9.796, 24.135], [0.618, 5.915, 25.615], [2.367, 1.96, 25.238], [7.24, 7.313, 16.491], [7.616, 4.552, 24.145], [7.649, 8.532, 20.168], [2.368, 7.212, 25.243], [9.358, 5.962, 23.663], [7.62, 8.36, 25.67], [9.356, 0.711, 23.652], [0.618, 8.358, 25.665], [3.954, 5.744, 21.699], [0.618, 4.549, 24.14], [1.061, 10.166, 17.576], [1.299, 7.208, 21.552], [7.65, 9.918, 21.881], [5.871, 8.682, 23.854], [5.928, 9.705, 19.796], [2.367, 5.961, 23.659], [3.556, 4.117, 16.709], [4.457, 7.522, 18.729], [7.615, 3.107, 25.667], [7.617, 9.798, 24.135], [9.364, 3.436, 23.851], [9.24, 5.772, 21.488], [9.367, 8.682, 23.851], [0.617, 9.797, 24.136], [7.612, 0.665, 25.609], [2.581, 3.508, 19.759], [9.735, 5.942, 18.304], [0.547, 4.706, 21.917], [9.364, 1.961, 25.237], [5.866, 3.435, 23.853], [4.397, 3.607, 18.597], [5.869, 5.964, 23.661], [1.226, 6.015, 19.2], [2.328, 4.004, 12.692], [2.068, 5.158, 20.7], [8.184, 5.669, 17.087], [4.119, 0.662, 25.608], [2.369, 3.432, 23.848], [0.618, 3.105, 25.66], [2.448, 0.786, 21.536], [5.865, 0.712, 23.649], [4.118, 8.356, 25.665], [3.176, 9.994, 15.812], [2.368, 8.682, 23.851], [7.631, 7.102, 21.671], [5.869, 7.211, 25.248], [4.206, 1.658, 21.484], [6.072, 5.694, 21.321], [5.866, 1.958, 25.238], [0.672, 9.946, 22.037], [7.656, 4.626, 22.074], [0.61, 0.664, 25.608], [5.955, 0.781, 21.042], [5.69, 1.778, 19.216], [3.066, 7.631, 22.115], [3.477, 1.822, 17.896], [8.97, 4.667, 19.763], [0.582, 1.761, 20.834], [7.615, 5.915, 25.625], [9.367, 7.212, 25.247], [4.115, 3.104, 25.667], [4.118, 4.548, 24.142], [2.365, 0.709, 23.655], [9.627, 1.938, 17.805], [4.118, 5.914, 25.617], [3.802, 9.602, 22.107], [5.846, 4.232, 20.046], [5.092, 0.331, 17.253], [8.581, 8.307, 15.458], [2.286, 10.541, 19.752], [5.364, 4.051, 15.26], [4.496, 8.059, 14.467], [1.373, 6.58, 12.811], [2.042, 0.7, 14.054], [9.802, 3.371, 15.535], [6.055, 3.748, 17.42], [3.371, 5.6, 14.467], [3.262, 7.99, 20.213], [9.156, 1.081, 15.2], [9.234, 10.127, 16.927], [1.011, 8.556, 19.546], [9.417, 9.918, 19.789], [2.234, 7.715, 15.409], [2.025, 5.744, 16.627], [1.244, 2.286, 15.386], [3.868, 5.69, 18.627], [7.589, 3.291, 15.05], [0.308, 4.325, 17.484], [0.235, 5.587, 15.16], [5.912, 9.658, 14.862], [10.369, 7.754, 13.982], [8.496, 0.894, 12.601], [6.103, 7.032, 19.772], [6.001, 6.385, 15.127], [7.836, 8.469, 18.073], [9.452, 7.212, 19.984], [7.063, 1.1, 14.273], [0.665, 9.505, 15.341], [1.34, 1.888, 18.488], [7.836, 1.754, 20.786], [7.649, 2.914, 18.814], [5.107, 1.771, 15.492]]}, "run_times": ["melt and quench of 2 cells with the learned potential PET-MAD, 64 runs (180 atoms): 2,198 to 5,347 s each on 4 vCPUs (AMD EPYC, Intel Xeon).", "r²SCAN relaxation, 127 runs (180 atoms): 214 to 1,680 s each on 16 vCPUs (AMD EPYC, Intel Xeon).", "HSE06 single point, 4 runs (180 atoms): 546 to 1,137 s each on 16 vCPUs (AMD EPYC, Intel Xeon)."]}